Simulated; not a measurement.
{"material": "amorphous Mg₀.₆Al₀.₄O₁.₂ on GaN", "family": "amorphous insulators on GaN and silicon carbide", "design": {"channel": "GaN", "host": "Mg", "guest": "Al", "share": 0.4, "nitrogen": 0}, "what": "one periodic stack of partly crystallised Mg₀.₆Al₀.₄O₁.₂ and GaN(0001), with two interfaces", "formula": "Al24Ga120Mg36H18N120O81", "method": "Quenched from the melt with the learned potential PET-MAD, and partly relaxed in r²SCAN with the channel's inner planes held. The barriers use this stack's line-up, HSE06 edges for the channel, and dielectric-dependent PBE0 edges for the vibrating glass. The channel is two mirrored halves, whose backs are capped with hydrogen and face each other across a gap.", "check_against_measurements": {"summary": "Barriers for holes were compared with 18 photoemission values from three groups, mostly of simple oxides on GaN. A change of insulator within one group's values was 0.63 eV off, against 1.03 eV for predicting no change, but among the metal oxides alone it was hardly better than predicting no change. Barriers for electrons failed the same check (1.6 eV off, no better than no change), and oxynitrides, the interface's own dipole and the other properties are unchecked.", "properties": {"barrier for holes": {"bar": "missed, with an error in a change of 0.63 eV, where 0.5 was allowed and predicting no change gives 1.03", "least_change_taken_as_resolved": "0.65 eV"}}, "failed": {"barrier for electrons": "an error in a change of 1.63 eV, against a bar of 0.50 and 1.60 for predicting no change"}}, "known_limit": "Against 12 measured cases on GaN and SiC, ten of this method's conduction edges were within about 0.8 eV, as often high as low. MgO's was about 3 eV too low, and that of an oxide of Al and Ti 1.5 eV too high. So a change in the barrier for electrons between insulators was no better than predicting none.", "caveats": ["By our own rule, a cell is partly crystallised if its cations' strongest Bragg peak is over half a perfect crystal's. Glassy ones have 0.15 to 0.4 of it, and some lie between.", "The hybrid's gaps of these glasses can miss those of real films by about 2 eV either way. Silica's is 9.9 eV against a measured 8.9 (Afanas'ev and Stesmans, 2000), and MgO's barriers on GaN are 2.3 eV for holes and 0.1 for electrons, against a measured 1.2 and 2.8 (Supardan and colleagues, 2019)."], "why_null": "On GaN, this method put the conduction edge about 3 eV too low for MgO, and 1.5 eV too high for an oxide of Al and Ti, so it gives no barrier for electrons for insulators like those.", "against_photoemission": "This very pair wasn't compared. In the check's MgO on GaN, the insulator's conduction edge over the channel's valence edge is 2.91 eV below one group's measured value, and the barrier for holes is 1.12 eV above one group's measured value. This design may miss by another amount.", "quench_ps": 13.8, "partly_crystallised": true, "strongest_bragg_peak_of_the_cations": 0.509, "barriers_ev": {"electrons": null, "holes": 2.063}, "r2scan_gap_at_one_k_point_ev": 2.155, "largest_force_left_ev_angstrom": 0.058, "structure_from_learned_potential": {"lattice_angstrom": [[9.567, 5.524, 0.0], [-9.567, 5.524, 0.0], [0.0, 0.0, 45.538]], "sites_fractional": [["Ga", 0.0032, 0.5026, 0.6155], ["Ga", 0.1631, 0.8313, 0.6168], ["Ga", 0.0028, 0.002, 0.6188], ["Ga", 0.1717, 0.3373, 0.6153], ["Ga", 0.3345, 0.6711, 0.6164], ["Ga", 0.337, 0.1687, 0.6174], ["Ga", 0.5001, 0.501, 0.6144], ["Ga", 0.6676, 0.8363, 0.6137], ["Ga", 0.5011, 0.9983, 0.6151], ["Ga", 0.6662, 0.3362, 0.6167], ["Ga", 0.8336, 0.6691, 0.6163], ["Ga", 0.8327, 0.1671, 0.6144], ["N", 0.1678, 0.6689, 0.6018], ["N", 0.3328, 0.9996, 0.6031], ["N", 0.1694, 0.1668, 0.6031], ["N", 0.3354, 0.5053, 0.6015], ["N", 0.5001, 0.8341, 0.6007], ["N", 0.5002, 0.3332, 0.6017], ["N", 0.6677, 0.6682, 0.6014], ["N", 0.8381, 0.0022, 0.6019], ["N", 0.6653, 0.1689, 0.6021], ["N", 0.8338, 0.5011, 0.6025], ["N", 0.9997, 0.8359, 0.6024], ["N", 0.0017, 0.3345, 0.6016], ["Ga", 0.1671, 0.6672, 0.5591], ["Ga", 0.3329, 0.9999, 0.5597], ["Ga", 0.1668, 0.166, 0.5598], ["Ga", 0.3336, 0.501, 0.5589], ["Ga", 0.4995, 0.8331, 0.5584], ["Ga", 0.4998, 0.3327, 0.559], ["Ga", 0.6671, 0.6667, 0.5588], ["Ga", 0.8349, 0.0004, 0.5591], ["Ga", 0.6663, 0.1672, 0.5591], ["Ga", 0.8333, 0.5001, 0.5594], ["Ga", 0.0, 0.834, 0.5596], ["Ga", 0.0005, 0.3338, 0.559], ["N", 0.0, 0.5, 0.5451], ["N", 0.1667, 0.8333, 0.5451], ["N", 0.0, 0.0, 0.5451], ["N", 0.1667, 0.3333, 0.5451], ["N", 0.3333, 0.6667, 0.5451], ["N", 0.3333, 0.1667, 0.5451], ["N", 0.5, 0.5, 0.5451], ["N", 0.6667, 0.8333, 0.5451], ["N", 0.5, 0.0, 0.5451], ["N", 0.6667, 0.3333, 0.5451], ["N", 0.8333, 0.6667, 0.5451], ["N", 0.8333, 0.1667, 0.5451], ["Ga", 0.0, 0.5, 0.5021], ["Ga", 0.1667, 0.8333, 0.5021], ["Ga", 0.0, 0.0, 0.5021], ["Ga", 0.1667, 0.3333, 0.5021], ["Ga", 0.3333, 0.6667, 0.5021], ["Ga", 0.3333, 0.1667, 0.5021], ["Ga", 0.5, 0.5, 0.5021], ["Ga", 0.6667, 0.8333, 0.5021], ["Ga", 0.5, 0.0, 0.5021], ["Ga", 0.6667, 0.3333, 0.5021], ["Ga", 0.8333, 0.6667, 0.5021], ["Ga", 0.8333, 0.1667, 0.5021], ["N", 0.1667, 0.6667, 0.488], ["N", 0.3333, 1.0, 0.488], ["N", 0.1667, 0.1667, 0.488], ["N", 0.3333, 0.5, 0.488], ["N", 0.5, 0.8333, 0.488], ["N", 0.5, 0.3333, 0.488], ["N", 0.6667, 0.6667, 0.488], ["N", 0.8333, 1.0, 0.488], ["N", 0.6667, 0.1667, 0.488], ["N", 0.8333, 0.5, 0.488], ["N", 0.0, 0.8333, 0.488], ["N", 1.0, 0.3333, 0.488], ["Ga", 0.1667, 0.6667, 0.445], ["Ga", 0.3333, 1.0, 0.445], ["Ga", 0.1667, 0.1667, 0.445], ["Ga", 0.3333, 0.5, 0.445], ["Ga", 0.5, 0.8333, 0.445], ["Ga", 0.5, 0.3333, 0.445], ["Ga", 0.6667, 0.6667, 0.445], ["Ga", 0.8333, 1.0, 0.445], ["Ga", 0.6667, 0.1667, 0.445], ["Ga", 0.8333, 0.5, 0.445], ["Ga", 0.0, 0.8333, 0.445], ["Ga", 1.0, 0.3333, 0.445], ["N", 0.0, 0.5, 0.431], ["N", 0.1667, 0.8333, 0.431], ["N", 0.0, 0.0, 0.431], ["N", 0.1667, 0.3333, 0.431], ["N", 0.3333, 0.6667, 0.431], ["N", 0.3333, 0.1667, 0.431], ["N", 0.5, 0.5, 0.431], ["N", 0.6667, 0.8333, 0.431], ["N", 0.5, 0.0, 0.431], ["N", 0.6667, 0.3333, 0.431], ["N", 0.8333, 0.6667, 0.431], ["N", 0.8333, 0.1667, 0.431], ["Ga", 0.0, 0.5, 0.388], ["Ga", 0.1667, 0.8333, 0.388], ["Ga", 0.0, 0.0, 0.388], ["Ga", 0.1667, 0.3333, 0.388], ["Ga", 0.3333, 0.6667, 0.388], ["Ga", 0.3333, 0.1667, 0.388], ["Ga", 0.5, 0.5, 0.388], ["Ga", 0.6667, 0.8333, 0.388], ["Ga", 0.5, 0.0, 0.388], ["Ga", 0.6667, 0.3333, 0.388], ["Ga", 0.8333, 0.6667, 0.388], ["Ga", 0.8333, 0.1667, 0.388], ["N", 0.1667, 0.6667, 0.374], ["N", 0.3333, 1.0, 0.374], ["N", 0.1667, 0.1667, 0.374], ["N", 0.3333, 0.5, 0.374], ["N", 0.5, 0.8333, 0.374], ["N", 0.5, 0.3333, 0.374], ["N", 0.6667, 0.6667, 0.374], ["N", 0.8333, 1.0, 0.374], ["N", 0.6667, 0.1667, 0.374], ["N", 0.8333, 0.5, 0.374], ["N", 0.0, 0.8333, 0.374], ["N", 1.0, 0.3333, 0.374], ["H", 0.3333, 1.0, 0.3516], ["H", 0.1667, 0.1667, 0.3516], ["H", 0.3333, 0.5, 0.3516], ["H", 0.5, 0.8333, 0.3516], ["H", 0.6667, 0.6667, 0.3516], ["H", 0.6667, 0.1667, 0.3516], ["H", 0.8333, 0.5, 0.3516], ["H", 0.0, 0.8333, 0.3516], ["H", 1.0, 0.3333, 0.3516], ["Ga", 1.0, 0.5029, 0.0007], ["Ga", 0.1652, 0.833, 0.9986], ["Ga", 0.0024, 0.0011, 0.0015], ["Ga", 0.1698, 0.3335, 0.0006], ["Ga", 0.3346, 0.6687, 0.9992], ["Ga", 0.336, 0.1694, 0.0014], ["Ga", 0.5022, 0.5005, 0.0006], ["Ga", 0.6682, 0.8359, 0.9985], ["Ga", 0.5018, 0.9974, 0.0002], ["Ga", 0.6652, 0.3322, 0.0036], ["Ga", 0.8343, 0.6656, 0.0002], ["Ga", 0.8363, 0.1692, 0.0012], ["N", 0.1686, 0.6695, 0.0134], ["N", 0.3332, 0.9985, 0.0132], ["N", 0.1683, 0.1673, 0.015], ["N", 0.335, 0.5027, 0.0137], ["N", 0.5014, 0.8316, 0.014], ["N", 0.4999, 0.3346, 0.0158], ["N", 0.669, 0.67, 0.0133], ["N", 0.8343, 0.0001, 0.014], ["N", 0.6666, 0.1646, 0.0148], ["N", 0.8336, 0.5003, 0.0153], ["N", 0.0008, 0.8326, 0.014], ["N", 0.0038, 0.3371, 0.0142], ["Ga", 0.1674, 0.6674, 0.0567], ["Ga", 0.3332, 0.9994, 0.0566], ["Ga", 0.1669, 0.167, 0.0576], ["Ga", 0.3336, 0.5006, 0.0568], ["Ga", 0.5004, 0.8329, 0.0568], ["Ga", 0.4997, 0.3337, 0.058], ["Ga", 0.6672, 0.6675, 0.0566], ["Ga", 0.8329, 0.9994, 0.057], ["Ga", 0.6665, 0.1658, 0.0575], ["Ga", 0.8339, 0.5006, 0.0577], ["Ga", 0.0004, 0.8329, 0.057], ["Ga", 0.0007, 0.334, 0.0571], ["N", 0.0, 0.5, 0.0711], ["N", 0.1667, 0.8333, 0.0711], ["N", 0.0, 0.0, 0.0711], ["N", 0.1667, 0.3333, 0.0711], ["N", 0.3333, 0.6667, 0.0711], ["N", 0.3333, 0.1667, 0.0711], ["N", 0.5, 0.5, 0.0711], ["N", 0.6667, 0.8333, 0.0711], ["N", 0.5, 0.0, 0.0711], ["N", 0.6667, 0.3333, 0.0711], ["N", 0.8333, 0.6667, 0.0711], ["N", 0.8333, 0.1667, 0.0711], ["Ga", 0.0, 0.5, 0.1141], ["Ga", 0.1667, 0.8333, 0.1141], ["Ga", 0.0, 0.0, 0.1141], ["Ga", 0.1667, 0.3333, 0.1141], ["Ga", 0.3333, 0.6667, 0.1141], ["Ga", 0.3333, 0.1667, 0.1141], ["Ga", 0.5, 0.5, 0.1141], ["Ga", 0.6667, 0.8333, 0.1141], ["Ga", 0.5, 0.0, 0.1141], ["Ga", 0.6667, 0.3333, 0.1141], ["Ga", 0.8333, 0.6667, 0.1141], ["Ga", 0.8333, 0.1667, 0.1141], ["N", 0.1667, 0.6667, 0.1281], ["N", 0.3333, 1.0, 0.1281], ["N", 0.1667, 0.1667, 0.1281], ["N", 0.3333, 0.5, 0.1281], ["N", 0.5, 0.8333, 0.1281], ["N", 0.5, 0.3333, 0.1281], ["N", 0.6667, 0.6667, 0.1281], ["N", 0.8333, 1.0, 0.1281], ["N", 0.6667, 0.1667, 0.1281], ["N", 0.8333, 0.5, 0.1281], ["N", 0.0, 0.8333, 0.1281], ["N", 1.0, 0.3333, 0.1281], ["Ga", 0.1667, 0.6667, 0.1711], ["Ga", 0.3333, 1.0, 0.1711], ["Ga", 0.1667, 0.1667, 0.1711], ["Ga", 0.3333, 0.5, 0.1711], ["Ga", 0.5, 0.8333, 0.1711], ["Ga", 0.5, 0.3333, 0.1711], ["Ga", 0.6667, 0.6667, 0.1711], ["Ga", 0.8333, 1.0, 0.1711], ["Ga", 0.6667, 0.1667, 0.1711], ["Ga", 0.8333, 0.5, 0.1711], ["Ga", 0.0, 0.8333, 0.1711], ["Ga", 1.0, 0.3333, 0.1711], ["N", 0.0, 0.5, 0.1852], ["N", 0.1667, 0.8333, 0.1852], ["N", 0.0, 0.0, 0.1852], ["N", 0.1667, 0.3333, 0.1852], ["N", 0.3333, 0.6667, 0.1852], ["N", 0.3333, 0.1667, 0.1852], ["N", 0.5, 0.5, 0.1852], ["N", 0.6667, 0.8333, 0.1852], ["N", 0.5, 0.0, 0.1852], ["N", 0.6667, 0.3333, 0.1852], ["N", 0.8333, 0.6667, 0.1852], ["N", 0.8333, 0.1667, 0.1852], ["Ga", 0.0, 0.5, 0.2281], ["Ga", 0.1667, 0.8333, 0.2281], ["Ga", 0.0, 0.0, 0.2281], ["Ga", 0.1667, 0.3333, 0.2281], ["Ga", 0.3333, 0.6667, 0.2281], ["Ga", 0.3333, 0.1667, 0.2281], ["Ga", 0.5, 0.5, 0.2281], ["Ga", 0.6667, 0.8333, 0.2281], ["Ga", 0.5, 0.0, 0.2281], ["Ga", 0.6667, 0.3333, 0.2281], ["Ga", 0.8333, 0.6667, 0.2281], ["Ga", 0.8333, 0.1667, 0.2281], ["N", 0.1667, 0.6667, 0.2422], ["N", 0.3333, 1.0, 0.2422], ["N", 0.1667, 0.1667, 0.2422], ["N", 0.3333, 0.5, 0.2422], ["N", 0.5, 0.8333, 0.2422], ["N", 0.5, 0.3333, 0.2422], ["N", 0.6667, 0.6667, 0.2422], ["N", 0.8333, 1.0, 0.2422], ["N", 0.6667, 0.1667, 0.2422], ["N", 0.8333, 0.5, 0.2422], ["N", 0.0, 0.8333, 0.2422], ["N", 1.0, 0.3333, 0.2422], ["H", 0.3333, 1.0, 0.2646], ["H", 0.1667, 0.1667, 0.2646], ["H", 0.3333, 0.5, 0.2646], ["H", 0.5, 0.8333, 0.2646], ["H", 0.6667, 0.6667, 0.2646], ["H", 0.6667, 0.1667, 0.2646], ["H", 0.8333, 0.5, 0.2646], ["H", 0.0, 0.8333, 0.2646], ["H", 1.0, 0.3333, 0.2646], ["O", 0.8494, 0.5, 0.8659], ["Al", 0.8969, 0.8771, 0.7348], ["O", 0.535, 0.3421, 0.8625], ["O", 0.3436, 0.6907, 0.6572], ["Mg", 0.1145, 0.3057, 0.8842], ["O", 0.688, 0.1296, 0.7547], ["Mg", 0.9175, 0.6936, 0.8818], ["Al", 0.0704, 0.6564, 0.7972], ["Al", 0.5014, 0.3499, 0.6754], ["O", 0.1807, 0.5131, 0.7097], ["O", 0.9402, 0.2993, 0.8715], ["O", 0.1809, 0.1869, 0.8653], ["O", 0.3584, 0.1747, 0.659], ["O", 0.1576, 0.8311, 0.6574], ["Al", 0.5927, 0.7098, 0.7289], ["Mg", 0.8033, 0.4329, 0.8256], ["Al", 0.7789, 0.6833, 0.7929], ["O", 0.6656, 0.8442, 0.9569], ["O", 0.5046, 0.9859, 0.9596], ["Al", 0.5003, 0.3412, 0.9395], ["O", 0.3721, 0.0195, 0.8674], ["O", 0.8273, 0.9966, 0.8639], ["O", 0.3278, 0.6703, 0.8559], ["O", 0.6609, 0.2573, 0.8088], ["Mg", 0.2864, 0.1144, 0.7767], ["Mg", 0.8394, 0.0207, 0.9377], ["Mg", 0.4757, 0.6527, 0.8755], ["Mg", 0.502, 0.1659, 0.8375], ["Mg", 0.2635, 0.799, 0.8694], ["Mg", 0.5643, 0.339, 0.785], ["O", 0.3901, 0.2182, 0.812], ["Mg", 0.1659, 0.6662, 0.6822], ["Al", 0.7146, 0.283, 0.7331], ["O", 0.4621, 0.5561, 0.7467], ["Mg", 0.167, 0.8217, 0.7353], ["Al", 0.9758, 0.4668, 0.8884], ["O", 0.9709, 0.6516, 0.7057], ["O", 0.6181, 0.4861, 0.7064], ["O", 0.1302, 0.4673, 0.9099], ["O", 0.6612, 0.9935, 0.7007], ["O", 0.1573, 0.8348, 0.9562], ["O", 0.5671, 0.1918, 0.7098], ["O", 0.1776, 0.3488, 0.6552], ["Al", 0.7902, 0.1305, 0.8757], ["O", 0.9872, 0.5081, 0.96], ["Mg", 0.6745, 0.1723, 0.9419], ["O", 0.4184, 0.2821, 0.7557], ["O", 0.8393, 0.3784, 0.9171], ["O", 0.4051, 0.8742, 0.9096], ["Mg", 0.9957, 0.8219, 0.6801], ["Mg", 0.8305, 0.0073, 0.6761], ["Al", 0.0215, 0.352, 0.7978], ["Al", 0.0329, 0.3556, 0.7241], ["O", 0.5007, 0.6904, 0.6964], ["O", 0.6723, 0.5226, 0.8116], ["Mg", 0.0034, 0.3345, 0.9408], ["O", 0.7686, 0.8107, 0.707], ["Mg", 0.4595, 0.0158, 0.7313], ["Al", 0.4562, 0.4084, 0.7301], ["O", 0.8678, 0.3416, 0.7118], ["Mg", 0.6798, 0.3532, 0.8889], ["O", 0.5115, 0.1779, 0.9158], ["Al", 0.513, 0.8351, 0.6745], ["O", 0.8264, 0.1674, 0.6548], ["O", 0.0154, 0.0052, 0.9608], ["O", 0.1696, 0.6906, 0.766], ["O", 0.3436, 0.3206, 0.9174], ["O", 0.9658, 0.8539, 0.8524], ["O", 0.9849, 0.4842, 0.8089], ["Mg", 0.3447, 0.4988, 0.9373], ["Mg", 0.6729, 0.6608, 0.935], ["O", 0.7295, 0.4135, 0.7567], ["O", 0.0072, 0.5022, 0.6562], ["O", 0.6616, 0.8413, 0.6541], ["O", 0.3282, 0.9731, 0.7634], ["Al", 0.5152, 0.0433, 0.8916], ["O", 0.3701, 0.6678, 0.7949], ["O", 0.667, 0.673, 0.8623], ["O", 0.0785, 0.6679, 0.8946], ["O", 0.0944, 0.0223, 0.7998], ["Al", 0.8088, 0.4836, 0.9444], ["O", 0.7587, 0.8242, 0.8093], ["O", 0.345, 0.1818, 0.9608], ["Mg", 0.7994, 0.5729, 0.7304], ["O", 0.6651, 0.4783, 0.9198], ["Mg", 0.2675, 0.5725, 0.7533], ["O", 0.7819, 0.7137, 0.7554], ["Al", 0.183, 0.1827, 0.9379], ["O", 0.8378, 0.6524, 0.9595], ["Al", 0.7933, 0.8385, 0.8486], ["Mg", 0.3307, 0.5105, 0.68], ["Al", 0.7209, 0.0027, 0.737], ["Al", 0.6937, 0.1302, 0.7949], ["Mg", 0.925, 0.0353, 0.7926], ["Al", 0.4948, 0.8194, 0.9376], ["Mg", 0.6634, 0.1594, 0.6759], ["O", 0.1802, 0.0292, 0.917], ["Mg", 0.3476, 0.8512, 0.7921], ["Mg", 0.8503, 0.511, 0.6742], ["O", 0.5038, 0.4905, 0.9603], ["O", 0.1749, 0.3272, 0.9598], ["Mg", 0.27, 0.2804, 0.8292], ["O", 0.9487, 0.718, 0.8002], ["O", 0.336, 0.6767, 0.9576], ["O", 0.828, 0.6689, 0.6569], ["O", 0.0606, 0.9176, 0.7232], ["Al", 0.3101, 0.561, 0.8261], ["O", 0.3516, 0.3407, 0.6987], ["O", 0.4165, 0.4954, 0.8415], ["Mg", 0.9983, 0.3269, 0.669], ["O", 0.8739, 0.1788, 0.8023], ["Mg", 0.3439, 0.0087, 0.9395], ["O", 0.32, 0.8644, 0.706], ["O", 0.0143, 0.2128, 0.7027], ["O", 0.0043, 0.0051, 0.6603], ["O", 0.9033, 0.8231, 0.9116], ["O", 0.5559, 0.9654, 0.8048], ["Mg", 0.1595, 0.6528, 0.9343], ["Mg", 0.3344, 0.9853, 0.6722], ["O", 0.8406, 0.1764, 0.961], ["O", 0.5031, 0.9856, 0.6564], ["Mg", 0.5716, 0.8051, 0.7929], ["Mg", 0.025, 0.0178, 0.8849], ["O", 0.659, 0.341, 0.6585], ["O", 0.1695, 0.3878, 0.8192], ["O", 0.0811, 0.3808, 0.7614], ["O", 0.1833, 0.8037, 0.8227], ["Mg", 0.6594, 0.6692, 0.6733], ["O", 0.0244, 0.1589, 0.9161], ["Mg", 0.3413, 0.1832, 0.8854], ["Al", 0.0385, 0.8831, 0.9382], ["Mg", 0.1651, 0.1936, 0.681], ["O", 0.5941, 0.8404, 0.7514], ["Al", 0.5762, 0.4995, 0.8451], ["O", 0.6483, 0.1561, 0.8655], ["O", 0.6606, 0.3335, 0.9629], ["O", 0.8735, 0.0083, 0.7515], ["Al", 0.0691, 0.8775, 0.8202], ["O", 0.5034, 0.6768, 0.9167], ["O", 0.5035, 0.494, 0.6547], ["O", 0.6938, 0.0526, 0.9099]]}, "structure_after_r2scan": {"lattice_angstrom": [[9.567, 5.524, 0.0], [-9.567, 5.524, 0.0], [0.0, 0.0, 45.538]], "sites_fractional": [["Ga", 0.0019, 0.5021, 0.6155], ["Ga", 0.1617, 0.8309, 0.6168], ["Ga", 0.0016, 0.0015, 0.6187], ["Ga", 0.1703, 0.3366, 0.6153], ["Ga", 0.3332, 0.6705, 0.6164], ["Ga", 0.3363, 0.1681, 0.6172], ["Ga", 0.499, 0.5004, 0.6144], ["Ga", 0.6667, 0.8357, 0.6139], ["Ga", 0.5001, 0.9976, 0.6152], ["Ga", 0.6648, 0.3355, 0.6166], ["Ga", 0.8321, 0.6688, 0.6161], ["Ga", 0.8316, 0.1668, 0.6146], ["N", 0.1667, 0.6686, 0.6018], ["N", 0.3321, 0.999, 0.603], ["N", 0.1686, 0.1665, 0.6031], ["N", 0.3343, 0.5047, 0.6015], ["N", 0.4994, 0.8337, 0.6008], ["N", 0.4993, 0.333, 0.6015], ["N", 0.6664, 0.6678, 0.6014], ["N", 0.8369, 0.002, 0.6019], ["N", 0.6642, 0.1683, 0.6021], ["N", 0.8326, 0.5008, 0.6024], ["N", 0.9987, 0.8357, 0.6024], ["N", 0.0006, 0.3342, 0.6017], ["Ga", 0.167, 0.6672, 0.5592], ["Ga", 0.3329, 0.9999, 0.5598], ["Ga", 0.1667, 0.166, 0.5599], ["Ga", 0.3335, 0.5011, 0.559], ["Ga", 0.4995, 0.8331, 0.5586], ["Ga", 0.4998, 0.3328, 0.5591], ["Ga", 0.667, 0.6667, 0.5589], ["Ga", 0.8348, 0.0004, 0.5592], ["Ga", 0.6661, 0.1671, 0.5592], ["Ga", 0.8332, 0.5001, 0.5595], ["Ga", 0.9999, 0.8341, 0.5597], ["Ga", 0.0004, 0.3337, 0.5591], ["N", 0.0, 0.5, 0.5451], ["N", 0.1667, 0.8333, 0.5451], ["N", 0.0, 0.0, 0.5451], ["N", 0.1667, 0.3333, 0.5451], ["N", 0.3333, 0.6667, 0.5451], ["N", 0.3333, 0.1667, 0.5451], ["N", 0.5, 0.5, 0.5451], ["N", 0.6667, 0.8333, 0.5451], ["N", 0.5, 0.0, 0.5451], ["N", 0.6667, 0.3333, 0.5451], ["N", 0.8333, 0.6667, 0.5451], ["N", 0.8333, 0.1667, 0.5451], ["Ga", 0.0, 0.5, 0.5021], ["Ga", 0.1667, 0.8333, 0.5021], ["Ga", 0.0, 0.0, 0.5021], ["Ga", 0.1667, 0.3333, 0.5021], ["Ga", 0.3333, 0.6667, 0.5021], ["Ga", 0.3333, 0.1667, 0.5021], ["Ga", 0.5, 0.5, 0.5021], ["Ga", 0.6667, 0.8333, 0.5021], ["Ga", 0.5, 0.0, 0.5021], ["Ga", 0.6667, 0.3333, 0.5021], ["Ga", 0.8333, 0.6667, 0.5021], ["Ga", 0.8333, 0.1667, 0.5021], ["N", 0.1667, 0.6667, 0.488], ["N", 0.3333, 1.0, 0.488], ["N", 0.1667, 0.1667, 0.488], ["N", 0.3333, 0.5, 0.488], ["N", 0.5, 0.8333, 0.488], ["N", 0.5, 0.3333, 0.488], ["N", 0.6667, 0.6667, 0.488], ["N", 0.8333, 1.0, 0.488], ["N", 0.6667, 0.1667, 0.488], ["N", 0.8333, 0.5, 0.488], ["N", 0.0, 0.8333, 0.488], ["N", 1.0, 0.3333, 0.488], ["Ga", 0.1667, 0.6667, 0.445], ["Ga", 0.3333, 1.0, 0.445], ["Ga", 0.1667, 0.1667, 0.445], ["Ga", 0.3333, 0.5, 0.445], ["Ga", 0.5, 0.8333, 0.445], ["Ga", 0.5, 0.3333, 0.445], ["Ga", 0.6667, 0.6667, 0.445], ["Ga", 0.8333, 1.0, 0.445], ["Ga", 0.6667, 0.1667, 0.445], ["Ga", 0.8333, 0.5, 0.445], ["Ga", 0.0, 0.8333, 0.445], ["Ga", 1.0, 0.3333, 0.445], ["N", 0.0, 0.5, 0.431], ["N", 0.1667, 0.8333, 0.431], ["N", 0.0, 0.0, 0.431], ["N", 0.1667, 0.3333, 0.431], ["N", 0.3333, 0.6667, 0.431], ["N", 0.3333, 0.1667, 0.431], ["N", 0.5, 0.5, 0.431], ["N", 0.6667, 0.8333, 0.431], ["N", 0.5, 0.0, 0.431], ["N", 0.6667, 0.3333, 0.431], ["N", 0.8333, 0.6667, 0.431], ["N", 0.8333, 0.1667, 0.431], ["Ga", 0.0, 0.5, 0.388], ["Ga", 0.1667, 0.8333, 0.388], ["Ga", 0.0, 0.0, 0.388], ["Ga", 0.1667, 0.3333, 0.388], ["Ga", 0.3333, 0.6667, 0.388], ["Ga", 0.3333, 0.1667, 0.388], ["Ga", 0.5, 0.5, 0.388], ["Ga", 0.6667, 0.8333, 0.388], ["Ga", 0.5, 0.0, 0.388], ["Ga", 0.6667, 0.3333, 0.388], ["Ga", 0.8333, 0.6667, 0.388], ["Ga", 0.8333, 0.1667, 0.388], ["N", 0.1667, 0.6667, 0.374], ["N", 0.3333, 1.0, 0.374], ["N", 0.1667, 0.1667, 0.374], ["N", 0.3333, 0.5, 0.374], ["N", 0.5, 0.8333, 0.374], ["N", 0.5, 0.3333, 0.374], ["N", 0.6667, 0.6667, 0.374], ["N", 0.8333, 1.0, 0.374], ["N", 0.6667, 0.1667, 0.374], ["N", 0.8333, 0.5, 0.374], ["N", 0.0, 0.8333, 0.374], ["N", 1.0, 0.3333, 0.374], ["H", 0.3333, 1.0, 0.3516], ["H", 0.1667, 0.1667, 0.3516], ["H", 0.3333, 0.5, 0.3516], ["H", 0.5, 0.8333, 0.3516], ["H", 0.6667, 0.6667, 0.3516], ["H", 0.6667, 0.1667, 0.3516], ["H", 0.8333, 0.5, 0.3516], ["H", 0.0, 0.8333, 0.3516], ["H", 1.0, 0.3333, 0.3516], ["Ga", 0.9985, 0.5007, 0.0005], ["Ga", 0.1641, 0.831, 0.9985], ["Ga", 0.002, 0.9996, 0.0013], ["Ga", 0.1688, 0.3317, 0.0005], ["Ga", 0.3332, 0.6668, 0.9991], ["Ga", 0.3351, 0.1679, 0.0013], ["Ga", 0.5008, 0.4987, 0.0005], ["Ga", 0.6669, 0.834, 0.9983], ["Ga", 0.5006, 0.9952, 0.0], ["Ga", 0.6639, 0.3304, 0.0034], ["Ga", 0.8327, 0.663, 0.9999], ["Ga", 0.835, 0.1673, 0.001], ["N", 0.1673, 0.6678, 0.0133], ["N", 0.3324, 0.997, 0.0131], ["N", 0.1676, 0.1658, 0.015], ["N", 0.3339, 0.5011, 0.0137], ["N", 0.5004, 0.8297, 0.014], ["N", 0.499, 0.3332, 0.0157], ["N", 0.6679, 0.6682, 0.0133], ["N", 0.8337, 0.9984, 0.0138], ["N", 0.6655, 0.1629, 0.0147], ["N", 0.8323, 0.4982, 0.0153], ["N", 0.9996, 0.8306, 0.0138], ["N", 0.0027, 0.3352, 0.0141], ["Ga", 0.1672, 0.6673, 0.0566], ["Ga", 0.333, 0.9992, 0.0565], ["Ga", 0.1669, 0.1669, 0.0574], ["Ga", 0.3335, 0.5005, 0.0567], ["Ga", 0.5003, 0.8326, 0.0567], ["Ga", 0.4996, 0.3336, 0.0578], ["Ga", 0.6671, 0.6674, 0.0564], ["Ga", 0.8328, 0.9993, 0.0568], ["Ga", 0.6663, 0.1657, 0.0574], ["Ga", 0.8337, 0.5004, 0.0576], ["Ga", 0.0002, 0.8327, 0.0568], ["Ga", 0.0006, 0.3339, 0.0569], ["N", 0.0, 0.5, 0.0711], ["N", 0.1667, 0.8333, 0.0711], ["N", 0.0, 0.0, 0.0711], ["N", 0.1667, 0.3333, 0.0711], ["N", 0.3333, 0.6667, 0.0711], ["N", 0.3333, 0.1667, 0.0711], ["N", 0.5, 0.5, 0.0711], ["N", 0.6667, 0.8333, 0.0711], ["N", 0.5, 0.0, 0.0711], ["N", 0.6667, 0.3333, 0.0711], ["N", 0.8333, 0.6667, 0.0711], ["N", 0.8333, 0.1667, 0.0711], ["Ga", 0.0, 0.5, 0.1141], ["Ga", 0.1667, 0.8333, 0.1141], ["Ga", 0.0, 0.0, 0.1141], ["Ga", 0.1667, 0.3333, 0.1141], ["Ga", 0.3333, 0.6667, 0.1141], ["Ga", 0.3333, 0.1667, 0.1141], ["Ga", 0.5, 0.5, 0.1141], ["Ga", 0.6667, 0.8333, 0.1141], ["Ga", 0.5, 0.0, 0.1141], ["Ga", 0.6667, 0.3333, 0.1141], ["Ga", 0.8333, 0.6667, 0.1141], ["Ga", 0.8333, 0.1667, 0.1141], ["N", 0.1667, 0.6667, 0.1281], ["N", 0.3333, 1.0, 0.1281], ["N", 0.1667, 0.1667, 0.1281], ["N", 0.3333, 0.5, 0.1281], ["N", 0.5, 0.8333, 0.1281], ["N", 0.5, 0.3333, 0.1281], ["N", 0.6667, 0.6667, 0.1281], ["N", 0.8333, 1.0, 0.1281], ["N", 0.6667, 0.1667, 0.1281], ["N", 0.8333, 0.5, 0.1281], ["N", 0.0, 0.8333, 0.1281], ["N", 1.0, 0.3333, 0.1281], ["Ga", 0.1667, 0.6667, 0.1711], ["Ga", 0.3333, 1.0, 0.1711], ["Ga", 0.1667, 0.1667, 0.1711], ["Ga", 0.3333, 0.5, 0.1711], ["Ga", 0.5, 0.8333, 0.1711], ["Ga", 0.5, 0.3333, 0.1711], ["Ga", 0.6667, 0.6667, 0.1711], ["Ga", 0.8333, 1.0, 0.1711], ["Ga", 0.6667, 0.1667, 0.1711], ["Ga", 0.8333, 0.5, 0.1711], ["Ga", 0.0, 0.8333, 0.1711], ["Ga", 1.0, 0.3333, 0.1711], ["N", 0.0, 0.5, 0.1852], ["N", 0.1667, 0.8333, 0.1852], ["N", 0.0, 0.0, 0.1852], ["N", 0.1667, 0.3333, 0.1852], ["N", 0.3333, 0.6667, 0.1852], ["N", 0.3333, 0.1667, 0.1852], ["N", 0.5, 0.5, 0.1852], ["N", 0.6667, 0.8333, 0.1852], ["N", 0.5, 0.0, 0.1852], ["N", 0.6667, 0.3333, 0.1852], ["N", 0.8333, 0.6667, 0.1852], ["N", 0.8333, 0.1667, 0.1852], ["Ga", 0.0, 0.5, 0.2281], ["Ga", 0.1667, 0.8333, 0.2281], ["Ga", 0.0, 0.0, 0.2281], ["Ga", 0.1667, 0.3333, 0.2281], ["Ga", 0.3333, 0.6667, 0.2281], ["Ga", 0.3333, 0.1667, 0.2281], ["Ga", 0.5, 0.5, 0.2281], ["Ga", 0.6667, 0.8333, 0.2281], ["Ga", 0.5, 0.0, 0.2281], ["Ga", 0.6667, 0.3333, 0.2281], ["Ga", 0.8333, 0.6667, 0.2281], ["Ga", 0.8333, 0.1667, 0.2281], ["N", 0.1667, 0.6667, 0.2422], ["N", 0.3333, 1.0, 0.2422], ["N", 0.1667, 0.1667, 0.2422], ["N", 0.3333, 0.5, 0.2422], ["N", 0.5, 0.8333, 0.2422], ["N", 0.5, 0.3333, 0.2422], ["N", 0.6667, 0.6667, 0.2422], ["N", 0.8333, 1.0, 0.2422], ["N", 0.6667, 0.1667, 0.2422], ["N", 0.8333, 0.5, 0.2422], ["N", 0.0, 0.8333, 0.2422], ["N", 1.0, 0.3333, 0.2422], ["H", 0.3333, 1.0, 0.2646], ["H", 0.1667, 0.1667, 0.2646], ["H", 0.3333, 0.5, 0.2646], ["H", 0.5, 0.8333, 0.2646], ["H", 0.6667, 0.6667, 0.2646], ["H", 0.6667, 0.1667, 0.2646], ["H", 0.8333, 0.5, 0.2646], ["H", 0.0, 0.8333, 0.2646], ["H", 1.0, 0.3333, 0.2646], ["O", 0.8465, 0.495, 0.866], ["Al", 0.8894, 0.8705, 0.7354], ["O", 0.532, 0.338, 0.8627], ["O", 0.3414, 0.6898, 0.657], ["Mg", 0.1121, 0.3014, 0.8842], ["O", 0.6804, 0.1236, 0.7552], ["Mg", 0.9147, 0.6883, 0.8821], ["Al", 0.0681, 0.652, 0.7972], ["Al", 0.4992, 0.3471, 0.6753], ["O", 0.1722, 0.5046, 0.7091], ["O", 0.9377, 0.2951, 0.8718], ["O", 0.1782, 0.1826, 0.8654], ["O", 0.3586, 0.1727, 0.6585], ["O", 0.1551, 0.8302, 0.6573], ["Al", 0.5847, 0.7045, 0.729], ["Mg", 0.8004, 0.4286, 0.8256], ["Al", 0.7765, 0.6786, 0.7934], ["O", 0.6628, 0.8405, 0.9568], ["O", 0.5023, 0.9816, 0.9596], ["Al", 0.4968, 0.3387, 0.9396], ["O", 0.369, 0.015, 0.8674], ["O", 0.8268, 0.9934, 0.8639], ["O", 0.3246, 0.6666, 0.8557], ["O", 0.6569, 0.2532, 0.809], ["Mg", 0.2806, 0.1102, 0.7771], ["Mg", 0.8357, 0.0166, 0.9373], ["Mg", 0.4724, 0.65, 0.8753], ["Mg", 0.4984, 0.1623, 0.8377], ["Mg", 0.2598, 0.7948, 0.8692], ["Mg", 0.5586, 0.334, 0.7853], ["O", 0.386, 0.2136, 0.8121], ["Mg", 0.1617, 0.664, 0.6826], ["Al", 0.7086, 0.2772, 0.7335], ["O", 0.456, 0.5492, 0.7463], ["Mg", 0.161, 0.8187, 0.7359], ["Al", 0.9726, 0.462, 0.8886], ["O", 0.9661, 0.6476, 0.7054], ["O", 0.6146, 0.4815, 0.7061], ["O", 0.1283, 0.463, 0.9103], ["O", 0.6584, 0.9897, 0.7008], ["O", 0.1563, 0.8324, 0.9562], ["O", 0.5625, 0.1878, 0.7097], ["O", 0.1742, 0.3462, 0.6552], ["Al", 0.7881, 0.1262, 0.8757], ["O", 0.9839, 0.5038, 0.96], ["Mg", 0.6712, 0.1674, 0.9416], ["O", 0.4146, 0.2744, 0.7552], ["O", 0.8357, 0.3741, 0.9172], ["O", 0.4033, 0.8699, 0.9095], ["Mg", 0.9926, 0.8197, 0.6803], ["Mg", 0.8307, 0.0086, 0.6768], ["Al", 0.0182, 0.3472, 0.798], ["Al", 0.0263, 0.3476, 0.7247], ["O", 0.4952, 0.6869, 0.6963], ["O", 0.6694, 0.519, 0.8122], ["Mg", 0.0003, 0.3298, 0.9408], ["O", 0.7607, 0.8032, 0.7077], ["Mg", 0.4507, 0.0148, 0.7319], ["Al", 0.4532, 0.4023, 0.73], ["O", 0.8617, 0.3345, 0.7122], ["Mg", 0.6764, 0.348, 0.8889], ["O", 0.509, 0.1723, 0.9156], ["Al", 0.512, 0.8333, 0.6746], ["O", 0.8256, 0.1678, 0.6549], ["O", 0.0176, 0.0045, 0.9607], ["O", 0.1662, 0.6854, 0.7658], ["O", 0.3405, 0.3172, 0.9174], ["O", 0.9623, 0.8476, 0.8525], ["O", 0.9815, 0.4798, 0.8088], ["Mg", 0.3391, 0.4945, 0.937], ["Mg", 0.6678, 0.6557, 0.9348], ["O", 0.7224, 0.4078, 0.7568], ["O", 0.0034, 0.5011, 0.656], ["O", 0.6605, 0.8398, 0.6542], ["O", 0.3214, 0.9675, 0.7642], ["Al", 0.5119, 0.0379, 0.8912], ["O", 0.3655, 0.6622, 0.795], ["O", 0.6643, 0.6697, 0.8628], ["O", 0.0751, 0.6627, 0.8949], ["O", 0.0891, 0.0168, 0.7999], ["Al", 0.8045, 0.4787, 0.9443], ["O", 0.7564, 0.8192, 0.8098], ["O", 0.3434, 0.179, 0.9607], ["Mg", 0.796, 0.5677, 0.7308], ["O", 0.6607, 0.4734, 0.9197], ["Mg", 0.2618, 0.5662, 0.7534], ["O", 0.778, 0.7073, 0.756], ["Al", 0.1803, 0.1787, 0.938], ["O", 0.8317, 0.646, 0.9594], ["Al", 0.7914, 0.8344, 0.849], ["Mg", 0.3266, 0.507, 0.6802], ["Al", 0.7128, 0.9964, 0.7375], ["Al", 0.6897, 0.1259, 0.7954], ["Mg", 0.9204, 0.0307, 0.7929], ["Al", 0.4917, 0.8153, 0.9375], ["Mg", 0.662, 0.1575, 0.6764], ["O", 0.1798, 0.0266, 0.9169], ["Mg", 0.3451, 0.8474, 0.7925], ["Mg", 0.8459, 0.5095, 0.6741], ["O", 0.4996, 0.4875, 0.9602], ["O", 0.1718, 0.3231, 0.9599], ["Mg", 0.266, 0.2751, 0.8293], ["O", 0.947, 0.7144, 0.8], ["O", 0.3333, 0.6734, 0.9577], ["O", 0.8254, 0.6681, 0.6566], ["O", 0.0532, 0.9132, 0.7232], ["Al", 0.3067, 0.5558, 0.8262], ["O", 0.3485, 0.3361, 0.6985], ["O", 0.414, 0.492, 0.8418], ["Mg", 0.9972, 0.3282, 0.6697], ["O", 0.8698, 0.1749, 0.8022], ["Mg", 0.343, 0.0054, 0.9392], ["O", 0.314, 0.8627, 0.7063], ["O", 0.0087, 0.2068, 0.7027], ["O", 0.0018, 0.0032, 0.6601], ["O", 0.9036, 0.8205, 0.9117], ["O", 0.5536, 0.96, 0.8053], ["Mg", 0.1568, 0.648, 0.9342], ["Mg", 0.3323, 0.9835, 0.6724], ["O", 0.8374, 0.172, 0.9608], ["O", 0.5013, 0.9835, 0.6565], ["Mg", 0.5673, 0.7989, 0.7934], ["Mg", 0.0227, 0.014, 0.8848], ["O", 0.657, 0.3395, 0.6582], ["O", 0.1666, 0.383, 0.8193], ["O", 0.0779, 0.3741, 0.7617], ["O", 0.1802, 0.799, 0.8227], ["Mg", 0.6562, 0.6661, 0.6736], ["O", 0.022, 0.1549, 0.9161], ["Mg", 0.3392, 0.1801, 0.8854], ["Al", 0.0393, 0.8821, 0.938], ["Mg", 0.1608, 0.1904, 0.6814], ["O", 0.5852, 0.834, 0.7516], ["Al", 0.5733, 0.496, 0.8457], ["O", 0.6458, 0.1508, 0.8654], ["O", 0.6564, 0.3288, 0.9627], ["O", 0.8646, 0.0011, 0.7519], ["Al", 0.0663, 0.8727, 0.8203], ["O", 0.499, 0.6723, 0.9166], ["O", 0.5009, 0.4913, 0.6546], ["O", 0.6924, 0.0474, 0.9099]]}, "definitions": "The barrier for holes is the channel's valence edge less the insulator's, and that for electrons is the insulator's conduction edge less the channel's. By our own rule, the glass's valence edge passes over one filled level for every 20 anions, which in oxides usually puts it 0.2 to 0.7 eV under the highest, and with nitrogen can put it further. Its conduction edge passes over up to as many empty levels that are spread over fewer than ten atoms.", "run_times": ["r²SCAN and HSE06 on the channel's crystal (4 atoms): 11 s on 16 vCPUs (Intel Xeon).", "melt, quench and vibrations of the glass with PET-MAD, 6 runs (132 atoms): 1,480 to 3,333 s each on 4 vCPUs (AMD EPYC, Intel Xeon).", "r²SCAN relaxation of the glass in the DFT code, 6 runs (132 atoms): 103 to 296 s each on 16 vCPUs (AMD EPYC).", "levels of the glass in the DFT code, once with HSE06 and twice with dielectric-dependent PBE0, 6 runs (132 atoms): 271 to 443 s each on 16 vCPUs (AMD EPYC).", "melt and quench of the insulator on the channel with PET-MAD, 10 runs (309 atoms): 927 to 2,450 s each on 16 vCPUs (AMD EPYC, Intel Xeon).", "r²SCAN relaxation of the stack in the DFT code, 10 runs (399 atoms): 358 to 1,023 s each on 16 vCPUs (AMD EPYC, Intel Xeon)."]}